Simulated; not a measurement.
{"formula": "HfO2", "space_group": "P2_1/c", "property": "a dopant's or impurity's charge states, levels and formation energy", "of": {"defect": "In on Hf's site"}, "series": ["Guests on Hf's site in HfO2 (P2_1/c)", "In on Hf's site in different crystals"], "results": {"r²SCAN": {"method": {"name": "r²SCAN supercell at one k-point, searched from several starting structures in PBEsol, with more supplied afterwards, corrected for its size, and set against HSE06's band edges, with the energies of the states that are stable or nearly so from a larger supercell of 144 atoms", "program": "VASP 6.6.1 for the supercells and the alignment of the band edges, and our DFT code for the host's permittivities, gap in HSE06 and competing phases, with our own scripts for the search, the relaxations and the size correction", "known_error": "As it's run here, 23 levels of single acceptors were 0.20 eV from measured ones on average, or 48% of their mean depth, and mostly too deep. It gave no value for 1 more, which may be the harder ones. The tests of the method as it's run here weren't blind: the calculation, and our rules for which values count, were refined after results on those cases had been seen, though nothing was fitted to them. With earlier builds and no larger supercell, a blind test missed our pass mark on 15 acceptors, whose depths were 0.20 eV from measured ones on average (75% of the mean depth), and mostly too large. Localised holes have come out as much as 0.8 eV too deep, which for Zn in Ga₂O₃ was 108% of the measured depth. Formation energies were checked only for 8 interstitial 3d metals in Si, and were 0.43 eV (16%) from measured ones on average, and mostly too low.", "formation_energies": "They are VASP's, all lowered by 0.21 eV, which is our DFT code's difference from it on single points at a charge of −1, each with its own elements. That is because VASP's PAW files here are lighter."}, "values": {"host_band_gap_in_HSE06_eV": 5.68, "stable_charges": [1, 0, -1], "further_charges_may_be_stable": true, "transition_levels": [{"charges": "+1/0", "rests_on": "the carrier's orbital in the distorted cell without it, which avoids self-interaction", "above_valence_band_eV": 0.7, "below_conduction_band_eV": 4.99}, {"charges": "0/-1", "rests_on": "the carrier's orbital in the distorted cell without it, which avoids self-interaction", "above_valence_band_eV": 0.85, "below_conduction_band_eV": 4.83, "kind": "hole localised at the defect"}], "formation_energy_with_fermi_level_at_valence_band_top_eV": {"+1": 1.35, "0": 2.05, "-2": 9.02}, "formation_energy_with_fermi_level_in_mid_gap_eV": 0.06, "growth_for_these_energies": {"favours_the_defect": "most", "chemical_potentials_from_elements_at_0_K_eV": {"In": -2.98, "Hf": -9.21}, "in_equilibrium_with": ["O₂ gas at 1000 K and 1 bar", "solid In₂O₃ from the Materials Project"]}, "unpaired_electrons": {"+1": 0, "0": 1, "-1": 0}, "capture_of_a_carrier": {"charge_before": 0, "captures": "electron", "zero_phonon_line_eV": 4.83, "relaxation_energy_eV": 1.15, "mean_phonon_energy_meV": 49, "huang_rhys_factor": 23.6, "classical_barrier_to_nonradiative_capture_eV": 2.95, "emission_peak_if_radiative_eV": 3.68, "emission_width_at_300_K_eV": 0.65}}, "bader_charges": {"method": "Bader's partition of r²SCAN's density in our DFT code, on VASP's structures and spins, in units of e. They are usually much smaller than formal charges.", "by_the_cell's_charge": {"+3": {"guest": 2.05, "atom_that_it_replaces": 2.73, "nearest_neighbours": [{"element": "O", "count": 7, "mean_charge": -1.08, "in_the_perfect_crystal": -1.37}]}, "+1": {"guest": 2.01, "atom_that_it_replaces": 2.73, "nearest_neighbours": [{"element": "O", "count": 6, "mean_charge": -1.35, "in_the_perfect_crystal": -1.37}]}, "−1": {"guest": 2.03, "atom_that_it_replaces": 2.73, "nearest_neighbours": [{"element": "O", "count": 7, "mean_charge": -1.35, "in_the_perfect_crystal": -1.37}]}}}, "second_code": {"method": "Our DFT code repeated the stable states in r²SCAN as single points on VASP's structures and spins, with its own PAW files and its own energies of the elements. It then searched each for a lower electronic state, with the spin free and the atoms held. The structures, the band edges, any change in a larger supercell and any hydrogen-like estimate are taken from the first calculation, so those aren't checked. For a localised carrier only the closed shell at its structure was repeated, since its energy is taken from that.", "levels_above_valence_band": {"(+1/0)": {"VASP_eV": 0.7, "dft_eV": 0.77, "difference_as_percent_of_the_gap": 1.2}, "(0/−1)": {"VASP_eV": 0.85, "dft_eV": 0.86, "difference_as_percent_of_the_gap": 0.2}}, "formation_energy_from_the_elements_in_mid_gap": {"VASP_eV": 6.5, "dft_eV": 6.29, "difference_as_percent": -3.2}, "search_by_charge": {"+3": "It found no state more than 0.05 eV lower.", "+1": "It found no state more than 0.05 eV lower.", "−1": "It found no state more than 0.05 eV lower."}}}, "HSE06": {"method": {"name": "HSE06 supercell at one k-point, with the atoms relaxed from where r²SCAN left them after a search in PBEsol, and from the structures that were supplied afterwards, and corrected for its size, with r²SCAN's changes of energy in a larger supercell of 144 atoms", "program": "Our DFT code, after the semilocal runs in VASP 6.6.1, with our own scripts for the search, the relaxations and the size correction", "known_error": "As it's run here, 22 levels of single acceptors were 0.12 eV from measured ones on average, or 29% of their mean depth. It gave no value for 2 more, which may be the harder ones. The tests of the method as it's run here weren't blind: the calculation, and our rules for which values count, were refined after results on those cases had been seen, though nothing was fitted to them. It usually binds a localised hole less deeply than the study in r²SCAN does."}, "values": {"host_band_gap_eV": 5.72, "stable_charges": [1, -1], "further_charges_may_be_stable": true, "transition_levels": [{"charges": "+1/-1", "above_valence_band_eV": 0.98, "below_conduction_band_eV": 4.75}]}}, "DD-RSH-CAM": {"method": {"name": "DD-RSH-CAM supercell at one k-point, with the atoms relaxed from where r²SCAN left them after a search in PBEsol, and from the structures that were supplied afterwards, and corrected for its size, with r²SCAN's changes of energy in a larger supercell of 144 atoms", "program": "Our DFT code, after the semilocal runs in VASP 6.6.1, with our own scripts for the search, the relaxations and the size correction", "known_error": "As it's run here, 20 levels of single acceptors were 0.53 eV from measured ones on average, or 122% of their mean depth, and mostly too deep. We count that as a miss. It gave no value for 4 more, which may be the harder ones. The tests of the method as it's run here weren't blind: the calculation, and our rules for which values count, were refined after results on those cases had been seen, though nothing was fitted to them. Localised holes have come out over 1 eV too deep, which for Li in MgO is over 150% of the measured depth."}, "values": {"host_band_gap_eV": 6.84, "stable_charges": [1, -1, -3], "further_charges_may_be_stable": true, "transition_levels": [{"charges": "+1/-1", "above_valence_band_eV": 1.71, "below_conduction_band_eV": 5.13}, {"charges": "-1/-3", "above_valence_band_eV": 6.72, "below_conduction_band_eV": 0.12}]}}}, "formation_energy_from_the_elements_in_mid_gap": {"about": "The guest comes from its element at 0 K, and any atom that it replaces returns to its own, so no compound limits their chemical potentials. The Fermi level is in the middle of HSE06's gap, and each method has its own lowest charge there. The elements have r²SCAN's structures and magnetic orders in each method, but for weak moments and moves worth under 0.05 eV, and any change that r²SCAN found in a larger supercell is added in each. Unless it's noted otherwise, the r²SCAN and rev-vdW-DF2 values are VASP's, shifted by our DFT code's difference from it on single points in r²SCAN. The HSE06 value comes from the same code and supercells as its levels, with no dispersion forces. The rev-vdW-DF2 value comes from single points in VASP on r²SCAN's structures and spins, at each charge within 0.5 eV of the lowest in r²SCAN. HSE06's and rev-vdW-DF2's formation energies haven't been checked against measurements. HSE06's value rests on elemental Hf, and a hybrid is poorly suited to a metal with partly filled d bands. The shift of VASP's values is 0.21 eV downwards.", "r²SCAN": {"program": "VASP, shifted towards our DFT code", "charge": -1, "energy_eV": 6.29}, "HSE06": {"program": "our DFT code", "charge": -1, "energy_eV": 6.54, "by_charge_with_fermi_level_at_valence_band_top_eV": {"+1": 7.45, "−1": 9.4}}, "rev-vdW-DF2": {"program": "VASP, shifted towards our DFT code", "charge": -1, "energy_eV": 6.26}, "agreement": {"on_the_sign": "they agree", "spread_eV": 0.28, "spread_as_percent_of_the_mean_size": 4}}, "explaining_quantities": {"about": "These are for the first supercell, and the charges that came out stable, except those whose energy is only an estimate. Each functional relaxes from the last one's structure, and stops once it's predicted to gain under 8 meV more (16 in r²SCAN, after its first step), so distances may be a few hundredths of an Å off its own minimum, or still the last one's. One k-point can split bonds that should be equal, by as much as 6% for a soft centre in a narrow gap, and so a splitting of that size doesn't show a real distortion. A guest's move off its site may be false too. Orbitals are Kohn–Sham ones at the supercell's one k-point, which misses the band edges, and count from that functional's own valence-band top with no correction for the cell's charge, so they aren't transition levels. The nearest atoms needn't all be bonded.", "host_band_edges_on_r²SCAN's_structure_with_the_mean_potentials_aligned": {"r²SCAN": {"valence_band_top_eV": 0.0, "conduction_band_bottom_eV": 4.55}, "HSE06": {"valence_band_top_eV": -0.7, "conduction_band_bottom_eV": 4.98}}, "host_static_permittivity_in_r²SCAN_principal_values": [14.6, 18.2, 20.1], "r²SCAN": {"moments_and_shares": "within VASP's atomic spheres", "nearest_atoms_of_the_replaced_atom_Å": {"O": [2.04, 2.05, 2.13, 2.14, 2.16, 2.24, 2.25]}, "by_charge": {"+3": {"is_settled": false, "no_atom_moved_in_this_functional": true, "nearest_atoms_Å": {"O": [2.08, 2.18, 2.18, 2.21, 2.23, 2.27, 2.29]}, "guest_off_its_site_Å": 0.25, "largest_move_of_a_host_atom_Å": 1.15, "the_cell's_moment_μB": 0, "highest_filled_orbital": {"eV": -0.18, "percent_on_the_guest": 0}, "lowest_empty_orbital": {"eV": 3.61, "percent_on_the_guest": 0}}, "+1": {"nearest_atoms_Å": {"O": [2.08, 2.1, 2.1, 2.2, 2.26, 2.31, 3.09]}, "guest_off_its_site_Å": 0.14, "largest_move_of_a_host_atom_Å": 0.94, "the_cell's_moment_μB": 0, "highest_filled_orbital": {"eV": -0.06, "percent_on_the_guest": 0}, "lowest_empty_orbital": {"eV": 3.47, "percent_on_the_guest": 2}}, "0": {"nearest_atoms_Å": {"O": [2.11, 2.16, 2.19, 2.22, 2.23, 2.24, 2.37]}, "guest_off_its_site_Å": 0.12, "largest_move_of_a_host_atom_Å": 0.13, "percent_of_the_trapped_carrier_on_the_guest": 0}, "-1": {"nearest_atoms_Å": {"O": [2.11, 2.12, 2.18, 2.23, 2.26, 2.29, 2.38]}, "guest_off_its_site_Å": 0.05, "largest_move_of_a_host_atom_Å": 0.1, "the_cell's_moment_μB": 0, "highest_filled_orbital": {"eV": -0.03, "percent_on_the_guest": 0}, "lowest_empty_orbital": {"eV": 4.83, "percent_on_the_guest": 6}}}}, "HSE06": {"moments_and_shares": "Hirshfeld's and Voronoi's, in our DFT code", "nearest_atoms_of_the_replaced_atom_Å": {"O": [2.04, 2.05, 2.13, 2.14, 2.16, 2.24, 2.25]}, "by_charge": {"+3": {"is_settled": false, "nearest_atoms_Å": {"O": [2.06, 2.15, 2.16, 2.18, 2.21, 2.25, 2.29]}, "guest_off_its_site_Å": 0.25, "largest_move_of_a_host_atom_Å": 1.15, "the_cell's_moment_μB": 0, "highest_filled_orbital": {"eV": -0.17, "percent_on_the_guest": 0}, "lowest_empty_orbital": {"eV": 5.23, "percent_on_the_guest": 0}}, "+1": {"nearest_atoms_Å": {"O": [2.06, 2.09, 2.09, 2.18, 2.25, 2.3, 3.11]}, "guest_off_its_site_Å": 0.14, "largest_move_of_a_host_atom_Å": 0.96, "the_cell's_moment_μB": 0, "highest_filled_orbital": {"eV": -0.04, "percent_on_the_guest": 0}, "lowest_empty_orbital": {"eV": 5.31, "percent_on_the_guest": 3}}, "-1": {"nearest_atoms_Å": {"O": [2.09, 2.11, 2.17, 2.21, 2.24, 2.28, 2.38]}, "guest_off_its_site_Å": 0.05, "largest_move_of_a_host_atom_Å": 0.09, "the_cell's_moment_μB": 0, "highest_filled_orbital": {"eV": -0.01, "percent_on_the_guest": 0}, "lowest_empty_orbital": {"eV": 6.01, "percent_on_the_guest": 3}}}}, "DD-RSH-CAM": {"moments_and_shares": "Hirshfeld's and Voronoi's, in our DFT code", "nearest_atoms_of_the_replaced_atom_Å": {"O": [2.05, 2.05, 2.13, 2.14, 2.15, 2.24, 2.25]}, "by_charge": {"+3": {"is_settled": false, "nearest_atoms_Å": {"O": [2.06, 2.15, 2.16, 2.18, 2.2, 2.24, 2.28]}, "guest_off_its_site_Å": 0.26, "largest_move_of_a_host_atom_Å": 1.15, "the_cell's_moment_μB": 0, "highest_filled_orbital": {"eV": -0.18, "percent_on_the_guest": 0}, "lowest_empty_orbital": {"eV": 6.51, "percent_on_the_guest": 1}}, "+1": {"nearest_atoms_Å": {"O": [2.07, 2.09, 2.09, 2.18, 2.27, 2.3, 3.14]}, "guest_off_its_site_Å": 0.15, "largest_move_of_a_host_atom_Å": 0.98, "the_cell's_moment_μB": 0, "highest_filled_orbital": {"eV": -0.04, "percent_on_the_guest": 0}, "lowest_empty_orbital": {"eV": 6.73, "percent_on_the_guest": 6}}, "-1": {"nearest_atoms_Å": {"O": [2.09, 2.11, 2.17, 2.2, 2.24, 2.29, 2.38]}, "guest_off_its_site_Å": 0.05, "largest_move_of_a_host_atom_Å": 0.09, "the_cell's_moment_μB": 0, "highest_filled_orbital": {"eV": -0.03, "percent_on_the_guest": 0}, "lowest_empty_orbital": {"eV": 7.12, "percent_on_the_guest": 3}}, "-3": {"nearest_atoms_Å": {"O": [2.21, 2.24, 2.42, 2.47, 2.6, 2.65, 2.68]}, "guest_off_its_site_Å": 0.13, "largest_move_of_a_host_atom_Å": 0.4, "the_cell's_moment_μB": 0, "highest_filled_orbital": {"eV": 4.93, "percent_on_the_guest": 44}, "lowest_empty_orbital": {"eV": 7.14, "percent_on_the_guest": 0}}}}}, "structure": {"host": {"relaxed_in": "r²SCAN", "relaxed_by": "our DFT code", "cell": {"a": 5.113, "b": 5.182, "c": 5.295, "beta": 99.47}, "sites": [["Hf", "4e", 0.2237, 0.0419, 0.2917], ["O", "4e", 0.052, 0.7423, 0.5215], ["O", "4e", 0.4299, 0.1661, 0.6561]], "starting_structure": "a measured one from the Crystallography Open Database"}, "defect_in_r²SCAN": {"supercell_vectors_Å": [[5.978, -5.182, -5.23], [5.978, 5.182, -5.23], [3.385, 0.0, 10.441]], "the_16_nearest_atoms_from_the_guest_by_charge_Å": {"+3, not settled": [["O", -0.61, -1.43, -1.38], ["O", -0.85, 1.23, -1.59], ["O", -0.97, -1.43, 1.33], ["O", 1.18, 0.85, 1.66], ["O", -1.44, 1.26, 1.15], ["O", 1.23, 1.84, 0.52], ["O", 2.04, -0.78, -0.68], ["O", 2.09, -1.49, -1.98], ["Hf", -2.12, -2.46, -0.31], ["Hf", -1.62, -0.3, -2.97], ["Hf", -2.03, 2.73, -0.29], ["Hf", -2.55, -0.33, 2.32], ["O", -3.33, -1.05, 0.52], ["Hf", -0.28, 2.36, 2.62], ["Hf", 0.52, 2.39, -2.65], ["O", 1.45, -1.65, 2.9]], "+1": [["O", 1.78, -0.93, 0.54], ["O", 1.16, 1.66, -0.56], ["O", -0.67, -1.43, -1.39], ["O", -1.42, 1.24, 1.15], ["O", -1.06, -1.49, 1.33], ["O", -1.17, 1.16, -1.61], ["O", 0.67, 0.69, 2.94], ["Hf", -2.19, -2.49, -0.33], ["Hf", 0.45, 2.26, -2.48], ["Hf", -2.17, 2.67, -0.34], ["Hf", -1.76, -0.34, -2.99], ["Hf", -2.6, -0.35, 2.3], ["O", -3.35, -0.99, 0.43], ["Hf", 2.59, -0.41, 2.37], ["O", 2.17, -1.8, -2.16], ["Hf", -0.54, 2.4, 2.71]], "0": [["O", 1.85, -0.98, 0.25], ["O", -0.66, -1.42, -1.48], ["O", 1.28, 1.59, -0.79], ["O", 0.82, 0.8, 1.89], ["O", -1.59, 1.23, 0.97], ["O", -1.11, -1.53, 1.2], ["O", -1.11, 1.19, -1.73], ["Hf", 2.5, -0.32, 2.14], ["Hf", -2.2, -2.5, -0.46], ["Hf", -2.62, -0.32, 2.14], ["Hf", -0.39, 2.25, 2.57], ["Hf", -2.17, 2.67, -0.46], ["O", -3.37, -0.98, 0.25], ["Hf", -1.75, -0.32, -3.06], ["Hf", 0.43, 2.3, -2.7], ["O", 1.33, -1.84, 2.85]], "-1": [["O", 1.79, -1.06, 0.3], ["O", 1.15, 1.61, -0.75], ["O", -0.7, -1.46, -1.46], ["O", 0.75, 0.71, 1.97], ["O", -1.64, 1.18, 1.0], ["O", -1.15, -1.56, 1.21], ["O", -1.21, 1.13, -1.71], ["Hf", 2.44, -0.39, 2.17], ["Hf", -2.24, -2.54, -0.45], ["Hf", -0.45, 2.19, 2.6], ["Hf", 0.42, 2.19, -2.61], ["Hf", -2.66, -0.38, 2.16], ["Hf", -2.22, 2.61, -0.44], ["Hf", -1.8, -0.38, -3.05], ["O", -3.42, -1.03, 0.26], ["O", 1.27, -1.91, 2.89]]}}}, "notes": {"on all the methods": ["Charges from +3 to −3 were calculated, in a supercell of 72 atoms whose images lie 9.5 Å apart. There, at one mean-value k-point, away from Γ, VASP relaxed 117 defect structures with PBEsol, and then, with r²SCAN, the best at each charge that the defect held. A relaxation stops, often at its first step in the second functional, once it is predicted to gain under 4 meV more in the first or 8 meV in the second (16 after its first step), and that gain is counted. One that runs out of steps may have up to 50 meV left. The size correction (after Kumagai and Oba) uses a static permittivity of 15 to 20 by axis. Of the structures in PBEsol, 36 began from random distortions, at charges of +2, +1, −1, −2 and −3, and 23 of these came to no usable end. Where PBEsol left other forms near the best there, the lowest few were relaxed in r²SCAN too. Last, four in PBEsol began from the best structure of a nearby charge. That stage, with its finds carried to nearby charges, lowered the first supercell's own state by 0.25 eV at +1. After all that, one more structure was supplied, since other runs of ours suggested a lower state or a further stable charge. At +3 there was one that we had relaxed from the same defect's structure in a like crystal. That one was relaxed in r²SCAN in the first supercell and, if it was sound there, in the larger one, which decides. That lowered r²SCAN's own state by 2.39 eV at +3. No such find was supplied at other charges, whose changes in the larger supercell stay as they were.", "This In has no valence electron left to give once the defect's charge is −1, so at +1 and +3 the further holes are on the host's atoms.", "Only the nearest neighbours are listed, so longer bonds may be left out.", "Every value leaves out spin–orbit coupling, which in r²SCAN hardly changes the host's gap.", "The host was relaxed with its symmetry kept. On a coarser k-mesh that both codes took, VASP's gap with the supercell's PAW files differs from our DFT code's in HSE06 by −0.087 eV (−1.5%), and in DD-RSH-CAM by −0.165 eV (−2.4%). The conduction-band bottom is set by our DFT code's gap, so depths below it from VASP's cells would change by as much against VASP's own.", "DD-RSH-CAM's share of exact exchange comes from the electronic permittivity in r²SCAN, and wasn't made self-consistent. Fitted to the screening in the random-phase approximation on r²SCAN's bands, its inverse range is 1.51 Å⁻¹.", "The search can still miss a lower structure. In 91 settled defects of a random sample, twelve further random starting structures at each charge that they held lowered the least energy at some Fermi level by over 0.1 eV in 11, in r²SCAN's first supercell. The median of those falls was 0.4 eV (17% of the gap), and the largest 1.9 eV. Counting unstable charges too, 27 of 424 states fell by over 0.1 eV. This record's values include no such further random structures.", "At a charge of +1, the stage with random starts replaced the search's earlier state, for a gain of under 0.5 eV. That earlier state didn't go on to any larger supercell or hybrid, where it could be the lower. ", "To scale any error here, 0.1 eV is 1.8% of this crystal's gap in HSE06. The tests and other runs of ours that the methods' notes cite mostly used earlier builds of the programs."], "on r²SCAN": ["Aligned by the mean electrostatic potential, HSE06's valence-band top lies 0.70 eV below r²SCAN's, and its conduction-band bottom 0.43 eV above r²SCAN's, whose gap is 4.55 eV with the supercell's settings. Unless it is said below, a deep level stays put while those edges move, so its depth changes by that edge's shift.", "With r²SCAN, VASP also relaxed the states that are stable or nearly so in a larger supercell, of 144 atoms whose images lie 12.4 Å apart, and corrected them likewise. That changed their energies by +0.24 eV at +3, +0.06 eV at +1, 0.00 eV at 0 with the hole trapped, 0.00 eV at −1 and −0.10 eV at −3. The results include those changes, while the structures and the relaxation that follows a capture are the first cell's. Any other charge takes the change of the nearest one that was repeated without a trapped carrier. Counting from the valence-band top, the first cell alone gave (+3/+1) unsettled at 0.27 eV; (+1/0) at 0.75 eV; (0/−1) at 0.85 eV.", "At the level (0/−1) the hole is localised on a single O (one with 2 Hf and 1 In neighbours). Its energy is taken from the orbital that it empties, in the distorted cell with that orbital filled, since r²SCAN would spread it out, and moves with the valence-band top from r²SCAN to HSE06.", "At a charge of −1, it has 7 O at 2.11 to 2.38 Å, where Hf had 7 O at 2.04 to 2.25 Å. At a charge of +1, it has 6 O at 2.08 to 2.31 Å, where Hf had 7 O at 2.04 to 2.25 Å (of which 1 O is now 3.09 Å away), and one O atom has moved 0.9 Å away from the defect's site, and two O have formed a bond of 1.51 Å. At a charge of +3, it has 7 O at 2.08 to 2.29 Å, where Hf had 7 O at 2.04 to 2.25 Å, and 2 O atoms have moved 1.1 to 1.2 Å off their sites, and two O have formed a bond of 1.48 Å. At a charge of 0 the defect has the localised hole. 72% of its orbital is on one O, with 7% on another O nearby. The first O's 2 bonds to Hf, of 2.00 to 2.08 Å, lengthen by 0.13 Å, and its bond to In, of 2.12 Å, lengthens by 0.07 Å.", "At a charge of 0 the defect can capture an electron from the conduction-band bottom, which frees 4.83 eV. The atoms then move, by 2.9 amu^½ Å in mass-weighted distance, and give 1.15 eV to phonons, so the emission peaks at 3.68 eV. Of that relaxation, 0.36 eV is the correction for the cell's size, mostly for the ions' polarisation beyond it. The motion and its forces are only those within the cell. By the forces that set off that motion, the phonons' mean energy is 49 meV, and so the Huang–Rhys factor is 24. That makes the band 0.56 eV wide at half its height in the cold, and 0.65 eV at 300 K. The two states' parabolas cross 2.9 eV up, which is the classical barrier to capture without light. Any error in HSE06's gap passes into these energies. Stiff modes rule the phonons' mean energy, so the Huang–Rhys factor is a lower bound. In our tests of an earlier version of this method in GaN, emission peaks were 0.15 to 0.9 eV too low, or 4 to 26% of its gap.", "These further numbers aren't settled. A state at a charge of +2 isn't counted, since this method can't put a further, loosely held hole on the same footing as the trapped first one. If it is counted, then by r²SCAN's own states, at +3, +2, +1, −1, −2 and −3, without the trapped one, the metastable (+3/+2) lies 0.75 eV above the valence-band top. A carrier in a wide orbital is counted from its band edge there, and moves with it from r²SCAN to HSE06. The energy of so spread a hole depends on the cell. At its one k-point, the perfect crystal's highest filled level lies 0.07 eV below the valence-band top.", "At a charge of +3, but for the move of the valence-band top to HSE06's, holes are bound hardly more deeply than in the perfect crystal, if at all, and may lie on the host. So that charge isn't counted. By this method a hole also traps itself in the perfect crystal, by 0.40 eV, so no more than the rest of its depth binds it to the defect. Whether a charge more positive than +1 is stable isn't known, since that turns on an energy that this method can't give.", "These numbers aren't settled, and are only for information. With the Fermi level at the valence-band top, the formation energy came out at 1.00 eV at a charge of +3 and 14.43 eV at −3. Counted from the valence-band top, the runs put the level (+3/+1) at 0.18 eV.", "O₂ is taken as no richer than at 1000 K and 1 bar, and all else is at 0 K. With the Fermi level less than 2.78 eV below the conduction-band bottom its energy is below zero, so it would form until it had pushed the Fermi level back.", "At a charge of −2, where it isn't stable, the last carriers may be the band's own, which only so small a cell holds near the defect. The charge 0 is stable by only 0.08 eV, which is within this method's error, so it may not be stable at all. HSE06 often makes so wide a gap too narrow, by a few tenths of an eV or, in the widest, by over 2 eV, so levels may lie further from one edge or both than is given, and one just inside the true gap may be missed. The edges' error also passes into the formation energies of charged states, and of those with a shallow or localised carrier.", "The chemical potentials rest on energies at 0 K in r²SCAN, by our DFT code, of the elements, the host and any competing phases, each relaxed within its symmetry and searched for lower magnetic states in small cells. Those phases were picked from lists of known and predicted crystals by earlier calculations and learned potentials' estimates, so one may have been missed. Unmeasured cells that seem to be only the host with a little of the guest weren't counted.", "Between the charges +3 and +1 this In's Bader charge changes by only 0.04 e, so the carriers that make that difference probably lie mostly on the host's atoms.", "Between the charges +1 and −1 this In's Bader charge changes by only 0.02 e, so the carriers that make that difference probably lie mostly on the host's atoms."], "on HSE06": ["Our DFT code then relaxed the perfect cell and eight of the defect's structures in HSE06, on the same lattice. The perfect cell's atoms hardly moved. The valence-band top and the gap of 5.72 eV are HSE06's by our DFT code for the crystal's own cell, whose atoms were relaxed likewise, but on a k-mesh and with its symmetry kept. That widened the gap by 0.04 eV.", "The study in r²SCAN has these doubts. At a charge of +3, but for the move of the valence-band top to HSE06's, holes are bound hardly more deeply than in the perfect crystal, if at all, and may lie on the host. So that charge isn't counted. By this method a hole also traps itself in the perfect crystal, by 0.40 eV, so no more than the rest of its depth binds it to the defect. Whether a charge more positive than +1 is stable isn't known, since that turns on an energy that this method can't give. The hybrid started only from what was supplied, and from that study's structures, so a level beside a charge of +3 isn't settled here either.", "At a charge of +3, some of the holes are in a bond between the host's own O atoms. In HSE06 the lowest such bond that we found in the perfect crystal, calculated likewise, has its own level (+2/0) 0.48 eV above the valence-band top. The defect's state in HSE06 lies 0.28 eV higher than it would with such holes in such bonds far away, so they are taken as the host's, and that method counts no charge from +3 up. Whether a charge more positive than +1 is stable isn't known.", "At each structure's end our DFT code searched for a lower electronic state, with the net spin free. The atoms were held in that search, so it can miss a state that is lower only once they have moved. For the states that count it found none more than 0.03 eV lower.", "Last, this hybrid relaxed the defect straight from each supplied structure. At +3 that gave the state that counts, whose gain on relaxing is from there.", "With r²SCAN, VASP also relaxed the states that are stable or nearly so in a larger supercell, of 144 atoms whose images lie 12.4 Å apart, and corrected them likewise. That changed their energies by +0.24 eV at +3, +0.06 eV at +1, 0.00 eV at 0, 0.00 eV at −1 and −0.10 eV at −3. HSE06 wasn't run in that cell, and its energies at those charges are given the same changes. Any other charge takes the change of the nearest one that was repeated without a trapped carrier. Where its own hole is spread and not trapped, that state takes the change of the one without it.", "As the Fermi level rises through the gap, the defect's charge seems to go from +3 to +1, then −1. (+3/+1) isn't settled, and came out 0.34 eV above the valence-band top and 5.38 eV below the conduction-band bottom. It takes more than one electron at once (negative U), and there the charge +2 lies 0.11 eV higher. (+1/−1) lies 0.98 eV above the valence-band top and 4.75 eV below the conduction-band bottom. It takes more than one electron at once (negative U), and there the charge 0 lies 0.40 eV higher.", "Counting from the valence-band top, the study from r²SCAN's energies, in HSE06's gap of 5.68 eV on r²SCAN's structure, has (+3/+1) unsettled at 0.18 eV; (+1/0) at 0.70 eV; (0/−1) at 0.85 eV. That study's energy at a charge of 0 isn't plain r²SCAN's, whose self-interaction tends to spread a carrier. The trapped hole's energy is taken from its orbital, as calculated in the same structure without that carrier. Not all of that study's levels are settled.", "At a charge of −1, it has 7 O at 2.09 to 2.38 Å, where Hf had 7 O at 2.04 to 2.24 Å. At a charge of +1, it has 6 O at 2.06 to 2.30 Å, where Hf had 7 O at 2.04 to 2.24 Å (of which 1 O is now 3.11 Å away), and one O atom has moved 1.0 Å away from the defect's site, and two O have formed a bond of 1.47 Å. At a charge of +3, it has 7 O at 2.06 to 2.29 Å, where Hf had 7 O at 2.04 to 2.24 Å, and lies 0.3 Å off the site, and 2 O atoms have moved 1.1 Å off their sites, and two O have formed a bond of 1.46 Å.", "The defect's own relaxation in HSE06 gained 0.04 eV at +3, 0.31 eV at +2, 0.05 eV at +1, 0.02 eV at 0, 0.01 eV at −1, 0.01 eV at −2 and 0.03 eV at −3. With self-interaction taken out, the study in r²SCAN traps a hole 0.85 eV from the valence-band top, at a charge of 0. Methods can differ by half an eV or more on such a carrier, even on one structure.", "The following capture's numbers are only for information, and aren't settled, since one of its two states isn't counted as stable. At a charge of 0 the defect can capture an electron from the conduction-band bottom, which frees 5.14 eV. Of that relaxation, 0.35 eV is the correction for the cell's size, mostly for the ions' polarisation beyond it. The motion and its forces are only those within the cell. By the forces that set off that motion, the phonons' mean energy is 49 meV, and so the Huang–Rhys factor is 26. That makes the band 0.59 eV wide at half its height in the cold, and 0.68 eV at 300 K. The two states' parabolas cross 2.9 eV up, which is the classical barrier to capture without light. Any error in HSE06's gap passes into these energies. This capture is at the level (0/−1), 0.58 eV above the valence-band top and 5.14 eV below the conduction-band bottom. That isn't among the levels above, since the state at a charge of 0 misses being stable by 0.40 eV where it comes nearest. In that state, with one unpaired electron and 78% of the atoms' spin on one O, it has 7 O at 2.09 to 2.37 Å, where Hf had 7 O at 2.04 to 2.24 Å.", "HSE06 often makes so wide a gap too narrow, by a few tenths of an eV or, in the widest, by over 2 eV, so levels may lie further from one edge or both than is given, and one just inside the true gap may be missed."], "on DD-RSH-CAM": ["Our DFT code then relaxed the perfect cell and eight of the defect's structures in DD-RSH-CAM, on the same lattice. The perfect cell's atoms moved by up to 0.02 Å, which gained 0.04 eV, and the defect's structures were given the same moves beforehand. The valence-band top and the gap of 6.84 eV are DD-RSH-CAM's by our DFT code for the crystal's own cell, whose atoms were relaxed likewise, but on a k-mesh and with its symmetry kept. That widened the gap by 0.09 eV. DD-RSH-CAM's share of exact exchange falls from 100% at short range to 22% at long range, which is the inverse of the crystal's electronic permittivity, and is half way between at 0.3 Å. Where a band edge is made of d levels whose shell isn't full, DD-RSH-CAM's gap can be far too wide: by 1 to 3 eV in the monoxides from MnO to NiO (Liu et al., 2020, J. Phys.: Condens. Matter 32, 015502). In our tests it is 0.7 eV too wide in TiO₂, whose shell is empty, and in LiCoO₂, whose cobalt has no moment, it is 6.5 eV where HSE06 gives 4.2.", "The study in r²SCAN has these doubts. At a charge of +3, but for the move of the valence-band top to HSE06's, holes are bound hardly more deeply than in the perfect crystal, if at all, and may lie on the host. So that charge isn't counted. By this method a hole also traps itself in the perfect crystal, by 0.40 eV, so no more than the rest of its depth binds it to the defect. Whether a charge more positive than +1 is stable isn't known, since that turns on an energy that this method can't give. The hybrid started only from what was supplied, and from that study's structures, so a level beside a charge of +3 isn't settled here either.", "At a charge of +3, some of the holes are in a bond between the host's own O atoms. In DD-RSH-CAM the lowest such bond that we found in the perfect crystal, calculated likewise, has its own level (+2/0) 1.22 eV above the valence-band top. The defect's state in DD-RSH-CAM lies 0.32 eV higher than it would with such holes in such bonds far away, so they are taken as the host's, and that method counts no charge from +3 up. Whether a charge more positive than +1 is stable isn't known.", "At each structure's end our DFT code searched for a lower electronic state, with the net spin free. The atoms were held in that search, so it can miss a state that is lower only once they have moved. For the states that count it found none more than 0.03 eV lower.", "Last, this hybrid relaxed the defect straight from each supplied structure. At +3 that gave the state that counts, whose gain on relaxing is from there.", "With r²SCAN, VASP also relaxed the states that are stable or nearly so in a larger supercell, of 144 atoms whose images lie 12.4 Å apart, and corrected them likewise. That changed their energies by +0.24 eV at +3, +0.06 eV at +1, 0.00 eV at 0, 0.00 eV at −1 and −0.10 eV at −3. DD-RSH-CAM wasn't run in that cell, and its energies at those charges are given the same changes. Any other charge takes the change of the nearest one that was repeated without a trapped carrier. Where its own hole is spread and not trapped, that state takes the change of the one without it.", "As the Fermi level rises through the gap, the defect's charge seems to go from +3 to +1, then −1, then −3. (+3/+1) isn't settled, and came out 1.06 eV above the valence-band top and 5.78 eV below the conduction-band bottom. It takes more than one electron at once (negative U), and there the charge +2 lies 0.10 eV higher. (+1/−1) lies 1.71 eV above the valence-band top and 5.13 eV below the conduction-band bottom. It takes more than one electron at once (negative U), and there the charge 0 lies 0.22 eV higher. (−1/−3) lies 6.72 eV above the valence-band top and 0.12 eV below the conduction-band bottom. It takes more than one electron at once, but there the charge −2 lies 0.09 eV higher, so near that a negative U isn't shown.", "Counting from the valence-band top, the study from r²SCAN's energies, in HSE06's gap of 5.7 eV, has (+3/+1) unsettled at 0.18 eV; (+1/0) at 0.70 eV; (0/−1) at 0.85 eV. That puts (+1/0) 4.99 eV and (0/−1) 4.83 eV below HSE06's conduction-band bottom. That study's energy at a charge of 0 isn't plain r²SCAN's, whose self-interaction tends to spread a carrier. The trapped hole's energy is taken from its orbital, as calculated in the same structure without that carrier. Not all of that study's levels are settled.", "At a charge of −1, it has 7 O at 2.09 to 2.38 Å, where Hf had 7 O at 2.04 to 2.25 Å. At a charge of +1, it has 6 O at 2.07 to 2.30 Å, where Hf had 7 O at 2.04 to 2.25 Å (of which 1 O is now 3.14 Å away), and one O atom has moved 1.0 Å away from the defect's site, and two O have formed a bond of 1.43 Å. At a charge of −3, it has 7 O at 2.21 to 2.68 Å, where Hf had 7 O at 2.04 to 2.25 Å. At a charge of +3, it has 7 O at 2.06 to 2.28 Å, where Hf had 7 O at 2.04 to 2.25 Å, and lies 0.3 Å off the site, and 2 O atoms have moved 1.1 Å off their sites, and two O have formed a bond of 1.45 Å.", "The defect's own relaxation in DD-RSH-CAM gained 0.06 eV at +3, 0.56 eV at +2, 0.07 eV at +1, 0.05 eV at 0, 0.01 eV at −1, 0.08 eV at −2 and 0.06 eV at −3. With self-interaction taken out, the study in r²SCAN traps a hole 0.85 eV from the valence-band top, at a charge of 0. Methods can differ by half an eV or more on such a carrier, even on one structure.", "The following capture's numbers are only for information, and aren't settled, since one of its two states isn't counted as stable. At a charge of 0 the defect can capture an electron from the conduction-band bottom, which frees 5.35 eV. The atoms then move, by 3.4 amu^½ Å in mass-weighted distance, and give 1.45 eV to phonons, so the emission peaks at 3.91 eV. Of that relaxation, 0.37 eV is the correction for the cell's size, mostly for the ions' polarisation beyond it. The motion and its forces are only those within the cell. By the forces that set off that motion, the phonons' mean energy is 49 meV, and so the Huang–Rhys factor is 30. That makes the band 0.63 eV wide at half its height in the cold, and 0.73 eV at 300 K. The two states' parabolas cross 2.6 eV up, which is the classical barrier to capture without light. Any error in DD-RSH-CAM's gap passes into these energies. This capture is at the level (0/−1), 1.49 eV above the valence-band top and 5.35 eV below the conduction-band bottom. That isn't among the levels above, since the state at a charge of 0 misses being stable by 0.22 eV where it comes nearest. In that state, with one unpaired electron and 85% of the atoms' spin on one O, it has 7 O at 2.09 to 2.38 Å, where Hf had 7 O at 2.04 to 2.25 Å.", "That near the conduction-band bottom, and at so high a charge, (−1/−3) may not lie in the gap at all, given the error of the correction for the cell's size."]}, "run_times": ["HSE06 single point, with a search for lower states, in our DFT code (72 atoms): 380 s on 8 vCPUs (AMD EPYC).", "HSE06 relaxation, with a search for lower states, in our DFT code (72 atoms): 234 s on 8 vCPUs (AMD EPYC).", "HSE06 band edges of the host in our DFT code (12 atoms): 18 s on 16 vCPUs (AMD EPYC).", "HSE06 relaxation of the host's own cell in our DFT code (12 atoms): 77 s on 8 vCPUs (AMD EPYC).", "HSE06 band edges of the host in our DFT code (12 atoms): 34 s on 8 vCPUs (AMD EPYC).", "HSE06 relaxation, with a search for lower states, in our DFT code, 4 runs (72 atoms): 20 to 33 s each on one H100.", "HSE06 relaxation, with a search for lower states, in our DFT code, 4 runs (72 atoms): 23 to 40 s each on one H200.", "DD-RSH-CAM single point, with a search for lower states, in our DFT code (72 atoms): 658 s on 8 vCPUs (AMD EPYC).", "DD-RSH-CAM relaxation, with a search for lower states, in our DFT code (72 atoms): 457 s on 8 vCPUs (AMD EPYC).", "DD-RSH-CAM band edges of the host in our DFT code (12 atoms): 44 s on 16 vCPUs (AMD EPYC).", "DD-RSH-CAM relaxation of the host's own cell in our DFT code (12 atoms): 110 s on 8 vCPUs (AMD EPYC).", "DD-RSH-CAM band edges of the host in our DFT code (12 atoms): 155 s on 8 vCPUs (Intel Xeon).", "DD-RSH-CAM relaxation, with a search for lower states, in our DFT code, 3 runs (72 atoms): 31 to 58 s each on one H100.", "DD-RSH-CAM relaxation, with a search for lower states, in our DFT code, 5 runs (72 atoms): 34 to 63 s each on one H200.", "HSE06 single point, with a search for lower states, in our DFT code (72 atoms): 15 s on one H200.", "DD-RSH-CAM single point, with a search for lower states, in our DFT code (72 atoms): 18 s on one H100.", "HSE06 single point of a reference in our DFT code, 2 runs (1 to 2 atoms): 26 to 61 s each on 8 vCPUs (AMD EPYC).", "r²SCAN single point, with a search for lower states, in our DFT code, 5 runs (72 atoms): 44 to 169 s each on 8 vCPUs (AMD EPYC, AMD EPYC 9755, Intel Xeon).", "r²SCAN single point of a reference in our DFT code, 2 runs (1 to 2 atoms): 4 to 7 s each on 8 vCPUs (AMD EPYC)."]}